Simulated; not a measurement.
{"formula": "AcWO4F", "space_group": "C2/m", "property": "orbital make-up of the electronic states", "method": {"name": "r²SCAN, with Löwdin's projections of the states", "program": "our DFT code", "known_error": "In our tests on 61 crystals, our DFT code and VASP agreed within 0.05 eV on a centre and 1 point on a share nine times in ten, but another choice of orbitals often changes a share by 10 to 60% of itself, and typically moves a centre by 0.1 eV, or by 0.3 for an early metal's d and 0.7 for a metal's p."}, "notes": ["Our DFT code projects the states on free atoms' orbitals, made orthogonal by Löwdin's method, and our own script averages over energy, so counts and shares are approximate.", "A shell's centre is the mean energy of the middle 80% of its filled states, over all its element's atoms, and its marks are the means around their 10% and 90% points. Its count includes its share of the bonds, so a formally empty shell has one too.", "What a shell has below the lowest energy that is counted, as in the 2s bands of N, O and F, is left out, so its count can be short.", "Energies are from the valence-band top, and states are counted down to −12 eV. A shell may have gaps between its marks, so its centre is a mean and needn't be a level. Weight in a distant band can pull a mark far out, and the centre too.", "The shares of the highest filled and the lowest empty state are means over any states that are degenerate with them. Those within 0.3 eV can differ, since a flatter band nearby can outweigh that state.", "The rest of the states lies in shells that aren't named, such as most elements' outer s, or in no orbital, as between the atoms. Most metals' empty p shells aren't projected on, so their neighbours' counts and shares take in part of that weight.", "The d shell of Ac is wide enough to take in part of the neighbours' states, so its weight in the filled states can be too high.", "The f shell of Ac is empty in the free atom, so its count is mixed in from other states, and its weight in the filled states depends much on the projection.", "r²SCAN puts the empty f levels of Ac too low, so their share of the lowest empty states can be too high.", "These states are calculated without spin–orbit coupling, which would split W 5d.", "The remaining notes are on the crystal's structure and ground state.", "In a wide-gap oxide of Ti, V, Nb, Ta, Mo or W, the gap in r²SCAN is typically 0 to 15% below the measured edge of absorption, by our tests."], "structure": {"cell": {"a": 10.264, "b": 7.9, "c": 7.334, "beta": 107.5}, "sites": [["Ac", "4i", 0.2069, 0, 0.1184], ["W", "4i", 0.3515, 0, 0.7297], ["O", "4i", 0.2711, 0, 0.4808], ["O", "4i", 0.4695, 0, 0.2215], ["O", "8j", 0.2008, 0.3228, 0.1565], ["F", "4i", 0.0157, 0, 0.8267]], "relaxed_in": "r²SCAN", "starting_structure": "a calculated one from the Alexandria database"}, "values": {"filled_shells": {"Ac 6d": {"electrons_per_atom": 0.9, "centre_eV": -2.39, "lower_mark_eV": -3.7, "upper_mark_eV": -0.9}, "Ac 5f": {"electrons_per_atom": 0.4, "centre_eV": -1.68, "lower_mark_eV": -3.3, "upper_mark_eV": -0.5}, "W 5d": {"electrons_per_atom": 3.2, "centre_eV": -3.21, "lower_mark_eV": -3.7, "upper_mark_eV": -2.5}, "O 2p": {"electrons_per_atom": 4.8, "centre_eV": -1.68, "lower_mark_eV": -3.5, "upper_mark_eV": -0.3}, "F 2p": {"electrons_per_atom": 5.6, "centre_eV": -1.57, "lower_mark_eV": -2.5, "upper_mark_eV": -0.9}}, "shares_within_0.3_eV_of_the_valence_band_top_percent": {"O 2p": 97, "F 2p": 1, "Ac 5f": 1, "the rest": 1}, "shares_within_0.3_eV_of_the_conduction_band_bottom_percent": {"W 5d": 54, "O 2p": 23, "Ac 6d": 17, "Ac 5f": 3, "F 2p": 1, "the rest": 3}, "shares_of_the_highest_filled_state_percent": {"O 2p": 96, "F 2p": 2, "the rest": 1}, "shares_of_the_lowest_empty_state_percent": {"W 5d": 53, "Ac 6d": 24, "O 2p": 18, "Ac 5f": 1, "F 2p": 1, "the rest": 2}}, "ground_state": {"method": "r²SCAN", "program": "our DFT code", "energy_above_hull_meV_per_atom": 49, "magnetic_order": "none"}, "run_times": {"this_property": ["Our DFT code, r²SCAN single point with density of states (14 atoms, 4×4×4 k-mesh, 648-point k-mesh for the density of states): 65 s on 16 vCPUs (Intel Xeon)."]}}